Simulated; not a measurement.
{"material": "amorphous Ca₂Ga₂O₅ on Si", "family": "amorphous insulators on silicon, germanium and other cubic channels", "design": {"channel": "Si", "host": "Ga", "guest": "Ca", "share": 0.5, "nitrogen": 0}, "what": "one periodic stack of amorphous Ca₂Ga₂O₅ and Si(001), with two interfaces", "formula": "Ca28Ga28O86Si88", "method": "A stack is periodic, with two abrupt interfaces on Si(001), and has no native oxide, interlayer, hydrogen or fixed charge. The insulator has just enough extra anions to take the electrons of the faces' cut bonds. The insulator was melted and quenched between the faces by the learned potential PET-MAD, with every mass set to 25 u, under restraints that keep the channel whole, its back bonds free of anions, the anions apart and the film unpolarised. Then r²SCAN relaxed it for up to about eight steps at one k-point, with the channel's inner planes held, and lined up the two sides by the potentials at their atoms. The insulator's edges are medians over 6 cells of the glass alone, which PET-MAD quenched and r²SCAN relaxed. They are from PBE0 with 1/ε∞ of exact exchange, in one snapshot of PET-MAD's zero-point and 300 K vibrations. The channel's edges are HSE06's at r²SCAN's lattice, with the valence edge raised as spin–orbit coupling raises r²SCAN's. The code is our DFT code, but for the channel's lattice and spin–orbit shift and the glass's ε∞, which are VASP's.", "check_against_measurements": {"summary": "This method failed its check, against internal photoemission from one group on 12 channels and photoemission from seven groups on silicon. Between channels, a change in the insulator's conduction edge over the channel's valence edge was 0.68 eV off (root mean square), where 0.5 was allowed and predicting no change gives 0.70. A change of insulator was 0.69 eV off for electrons, against 0.64, and 0.87 for holes, against 0.92. Without silica, both were about twice as far off as predicting no change. Against internal photoemission, the conduction edges of insulators other than silica lay 0.5 eV too low on silicon, on average, and 0.5 eV too high on germanium. Barriers for holes were 0.7 eV too high on average, and Al₂O₃'s and HfO₂'s on silicon 0.9 to 2.3 eV too high. Nine of the alloy channels weren't compared, SiGe among them. The channel's gap, which the barrier for electrons subtracts, is unchecked, as are the density, the permittivity and the bonds.", "properties": {}}, "caveats": ["The potential feels no long-range field, and it sets where the ions near the interface end up, and so the interface's dipole. Melting eight pairs again in r²SCAN moved their mean barriers by up to 0.7 eV, and the standard errors leave that out.", "A stack has a gap if r²SCAN gives it over 0.3 eV at its one k-point. The others are averaged in, and the mean is unsound if they are the majority.", "By our own rule, a cell is partly crystallised if its cations' strongest Bragg peak is over half a perfect crystal's. Glassy ones have 0.15 to 0.4 of it, and some lie between.", "The hybrid's gaps of these glasses can miss those of real films by about 2 eV either way. Silica's is 9.9 eV against a measured 8.9 (Afanas'ev and Stesmans, 2000)."], "this_stack": {"electron_barrier_ev": 0.387, "hole_barrier_ev": 3.816, "r2scan_gap_at_one_k_point_ev": 0.981}, "mean_of_all_stacks": {"electron_barrier_ev": 0.701, "hole_barrier_ev": 3.503, "percent_with_a_gap": 100.0}, "partly_crystallised": false, "strongest_bragg_peak_of_the_cations": 0.202, "mean_atom_of_the_channel_faces": {"bonds_to_insulator_anions": 2.0, "bonds_to_insulator_cations": 0.0, "bonds_along_the_face": 0.0, "share_with_under_four_bonds": 0.0}, "largest_force_left_ev_angstrom": 0.416, "quench_ps": 14.7, "structure_from_learned_potential": {"lattice_angstrom": [[10.88, 0.0, 0.0], [0.0, 10.88, 0.0], [0.0, 0.0, 33.393]], "sites_fractional": [["Si", 0.0261, 0.0084, 0.4099], ["Si", 0.2296, 0.2333, 0.4113], ["Si", 0.0192, 0.5079, 0.4094], ["Si", 0.2317, 0.7163, 0.4097], ["Si", 0.5127, 0.0127, 0.4071], ["Si", 0.7177, 0.2333, 0.408], ["Si", 0.5119, 0.5185, 0.4009], ["Si", 0.7179, 0.7317, 0.4105], ["Si", 0.1245, 0.3713, 0.3671], ["Si", 0.3712, 0.1262, 0.3684], ["Si", 0.126, 0.8651, 0.3682], ["Si", 0.3687, 0.625, 0.3634], ["Si", 0.6242, 0.3738, 0.3644], ["Si", 0.8744, 0.1227, 0.3717], ["Si", 0.6217, 0.8719, 0.3664], ["Si", 0.8725, 0.6244, 0.3721], ["Si", 0.996, 0.2466, 0.3274], ["Si", 0.2492, 0.9965, 0.3271], ["Si", 0.995, 0.7471, 0.3276], ["Si", 0.2471, 0.4948, 0.325], ["Si", 0.4958, 0.2485, 0.3257], ["Si", 0.752, 0.9995, 0.3275], ["Si", 0.4969, 0.751, 0.3249], ["Si", 0.7538, 0.5013, 0.3268], ["Si", 0.125, 0.125, 0.2851], ["Si", 0.375, 0.375, 0.2851], ["Si", 0.125, 0.625, 0.2851], ["Si", 0.375, 0.875, 0.2851], ["Si", 0.625, 0.125, 0.2851], ["Si", 0.875, 0.375, 0.2851], ["Si", 0.625, 0.625, 0.2851], ["Si", 0.875, 0.875, 0.2851], ["Si", 0.0, 0.0, 0.2444], ["Si", 0.25, 0.25, 0.2444], ["Si", 0.0, 0.5, 0.2444], ["Si", 0.25, 0.75, 0.2444], ["Si", 0.5, 0.0, 0.2444], ["Si", 0.75, 0.25, 0.2444], ["Si", 0.5, 0.5, 0.2444], ["Si", 0.75, 0.75, 0.2444], ["Si", 0.125, 0.375, 0.2036], ["Si", 0.375, 0.125, 0.2036], ["Si", 0.125, 0.875, 0.2036], ["Si", 0.375, 0.625, 0.2036], ["Si", 0.625, 0.375, 0.2036], ["Si", 0.875, 0.125, 0.2036], ["Si", 0.625, 0.875, 0.2036], ["Si", 0.875, 0.625, 0.2036], ["Si", 0.0, 0.25, 0.1629], ["Si", 0.25, 0.0, 0.1629], ["Si", 0.0, 0.75, 0.1629], ["Si", 0.25, 0.5, 0.1629], ["Si", 0.5, 0.25, 0.1629], ["Si", 0.75, 0.0, 0.1629], ["Si", 0.5, 0.75, 0.1629], ["Si", 0.75, 0.5, 0.1629], ["Si", 0.125, 0.125, 0.1222], ["Si", 0.375, 0.375, 0.1222], ["Si", 0.125, 0.625, 0.1222], ["Si", 0.375, 0.875, 0.1222], ["Si", 0.625, 0.125, 0.1222], ["Si", 0.875, 0.375, 0.1222], ["Si", 0.625, 0.625, 0.1222], ["Si", 0.875, 0.875, 0.1222], ["Si", 0.0009, 0.0001, 0.0795], ["Si", 0.2506, 0.2491, 0.0802], ["Si", 0.9982, 0.5052, 0.081], ["Si", 0.2423, 0.7543, 0.0807], ["Si", 0.4994, 0.0049, 0.0801], ["Si", 0.7545, 0.2443, 0.0802], ["Si", 0.504, 0.4996, 0.0821], ["Si", 0.7462, 0.7522, 0.0795], ["Si", 0.1274, 0.3825, 0.0415], ["Si", 0.3786, 0.1299, 0.0369], ["Si", 0.1184, 0.8761, 0.0356], ["Si", 0.3779, 0.6308, 0.0445], ["Si", 0.6298, 0.3727, 0.0412], ["Si", 0.8814, 0.1237, 0.036], ["Si", 0.6249, 0.8849, 0.038], ["Si", 0.8735, 0.6279, 0.038], ["Si", 0.9954, 0.2753, 0.9985], ["Si", 0.2729, 0.9818, 0.998], ["Si", 0.9645, 0.7732, 0.9932], ["Si", 0.2746, 0.4927, 0.0034], ["Si", 0.4873, 0.2808, 0.9965], ["Si", 0.7627, 0.9902, 0.993], ["Si", 0.4768, 0.7712, 0.002], ["Si", 0.7708, 0.4759, 0.999], ["O", 0.3713, 0.8708, 0.9894], ["Ga", 0.1501, 0.0483, 0.8228], ["O", 0.9266, 0.4879, 0.7121], ["Ga", 0.464, 0.4333, 0.8032], ["Ca", 0.396, 0.0733, 0.8698], ["O", 0.0191, 0.353, 0.6276], ["O", 0.1062, 0.6247, 0.8769], ["Ca", 0.6011, 0.1225, 0.4891], ["O", 0.7605, 0.168, 0.8788], ["O", 0.4544, 0.7744, 0.5396], ["O", 0.3164, 0.484, 0.8779], ["O", 0.9641, 0.3992, 0.8676], ["Ca", 0.6543, 0.4092, 0.5512], ["O", 0.3135, 0.0766, 0.8051], ["O", 0.5029, 0.4908, 0.5947], ["Ca", 0.5257, 0.4484, 0.7195], ["Ca", 0.2853, 0.2306, 0.6815], ["Ga", 0.9907, 0.298, 0.5743], ["Ga", 0.2091, 0.3906, 0.7601], ["O", 0.8067, 0.9238, 0.8786], ["O", 0.1321, 0.6064, 0.4243], ["Ca", 0.7654, 0.126, 0.5728], ["Ca", 0.6414, 0.8546, 0.5989], ["O", 0.5485, 0.5645, 0.5136], ["O", 0.731, 0.7935, 0.4542], ["O", 0.0104, 0.8589, 0.8294], ["Ga", 0.9054, 0.0737, 0.8789], ["O", 0.7381, 0.288, 0.4516], ["Ga", 0.3448, 0.9878, 0.7606], ["Ca", 0.4894, 0.8584, 0.6966], ["Ga", 0.3322, 0.7575, 0.6221], ["Ca", 0.1752, 0.0583, 0.5964], ["O", 0.1028, 0.9917, 0.7708], ["Ga", 0.9518, 0.3261, 0.7281], ["O", 0.6387, 0.478, 0.6624], ["O", 0.2882, 0.0298, 0.53], ["O", 0.4425, 0.6023, 0.8127], ["Ga", 0.853, 0.8138, 0.8385], ["O", 0.9965, 0.1366, 0.8347], ["O", 0.4695, 0.9707, 0.4519], ["O", 0.4868, 0.8776, 0.7707], ["Ca", 0.4624, 0.5095, 0.932], ["Ga", 0.5851, 0.5996, 0.6285], ["Ga", 0.1422, 0.1254, 0.9209], ["Ca", 0.7398, 0.268, 0.9381], ["Ga", 0.1152, 0.816, 0.7849], ["Ca", 0.1634, 0.443, 0.4843], ["O", 0.7309, 0.6426, 0.6043], ["O", 0.3577, 0.0305, 0.7077], ["O", 0.1978, 0.0096, 0.8735], ["O", 0.521, 0.7082, 0.9601], ["Ca", 0.9031, 0.262, 0.4884], ["O", 0.0653, 0.2554, 0.9562], ["Ca", 0.6716, 0.1323, 0.6967], ["Ca", 0.3171, 0.2526, 0.541], ["O", 0.1031, 0.3052, 0.5342], ["Ca", 0.1726, 0.5076, 0.6216], ["O", 0.2608, 0.2772, 0.456], ["O", 0.6266, 0.2573, 0.6015], ["O", 0.7286, 0.8168, 0.8014], ["O", 0.2418, 0.7349, 0.6683], ["O", 0.5406, 0.2744, 0.9514], ["O", 0.1197, 0.2943, 0.7256], ["O", 0.5566, 0.0112, 0.5614], ["Ga", 0.2715, 0.6376, 0.8588], ["Ca", 0.9079, 0.0573, 0.7743], ["Ga", 0.2905, 0.3333, 0.8539], ["O", 0.1169, 0.0848, 0.6629], ["O", 0.1812, 0.5518, 0.7409], ["O", 0.9854, 0.5137, 0.7956], ["O", 0.8407, 0.8463, 0.5644], ["O", 0.4357, 0.65, 0.7269], ["Ga", 0.4637, 0.4331, 0.4901], ["O", 0.593, 0.6681, 0.8867], ["Ca", 0.7677, 0.6887, 0.9255], ["O", 0.6981, 0.0711, 0.7625], ["O", 0.842, 0.3301, 0.5512], ["Ga", 0.377, 0.7191, 0.7761], ["Ga", 0.9973, 0.3177, 0.8207], ["O", 0.6177, 0.1195, 0.4169], ["Ca", 0.1226, 0.8328, 0.9048], ["O", 0.8753, 0.3667, 0.986], ["O", 0.9922, 0.7196, 0.9494], ["O", 0.897, 0.2702, 0.7775], ["Ga", 0.5377, 0.3576, 0.634], ["Ga", 0.4058, 0.9319, 0.5535], ["Ca", 0.8554, 0.9032, 0.4961], ["O", 0.2325, 0.2494, 0.8964], ["O", 0.8403, 0.6552, 0.8589], ["O", 0.7932, 0.0887, 0.5084], ["O", 0.3264, 0.4741, 0.5225], ["O", 0.3865, 0.3937, 0.9919], ["O", 0.1377, 0.1113, 0.4189], ["Ca", 0.6626, 0.2323, 0.8145], ["Ga", 0.882, 0.7107, 0.5898], ["O", 0.3749, 0.3794, 0.7589], ["Ga", 0.6652, 0.016, 0.892], ["O", 0.9643, 0.1373, 0.5971], ["O", 0.4999, 0.7391, 0.6377], ["O", 0.3185, 0.4642, 0.6701], ["O", 0.2336, 0.0274, 0.9543], ["Ca", 0.1532, 0.9107, 0.7002], ["O", 0.0156, 0.7572, 0.7436], ["O", 0.7211, 0.0565, 0.9516], ["O", 0.8449, 0.8656, 0.9828], ["O", 0.7137, 0.5056, 0.9551], ["O", 0.1707, 0.3353, 0.8123], ["O", 0.9843, 0.4324, 0.4493], ["O", 0.9884, 0.613, 0.6122], ["O", 0.2365, 0.7202, 0.8115], ["O", 0.5059, 0.2592, 0.6776], ["O", 0.435, 0.4649, 0.4382], ["O", 0.3359, 0.92, 0.6066], ["Ca", 0.5116, 0.7485, 0.4742], ["O", 0.2983, 0.7723, 0.4487], ["O", 0.9995, 0.036, 0.9201], ["O", 0.624, 0.4285, 0.7861], ["Ga", 0.0122, 0.5906, 0.7471], ["O", 0.8751, 0.2213, 0.6898], ["O", 0.2677, 0.8331, 0.7496], ["O", 0.5151, 0.2918, 0.5133], ["O", 0.5216, 0.9444, 0.9082], ["Ca", 0.2496, 0.9721, 0.4671], ["Ga", 0.9791, 0.5617, 0.8485], ["Ga", 0.2919, 0.6012, 0.7005], ["O", 0.6057, 0.6276, 0.4186], ["O", 0.3265, 0.7541, 0.8945], ["Ca", 0.4828, 0.0995, 0.6217], ["Ca", 0.8573, 0.4851, 0.6484], ["Ga", 0.4859, 0.7807, 0.9081], ["Ga", 0.6245, 0.9498, 0.7945], ["Ga", 0.9935, 0.1903, 0.6506], ["O", 0.3106, 0.2085, 0.6075], ["O", 0.2441, 0.5444, 0.96], ["O", 0.2882, 0.6408, 0.5863], ["O", 0.4521, 0.3022, 0.8393], ["Ca", 0.652, 0.6245, 0.824], ["O", 0.6204, 0.9778, 0.6562], ["Ca", 0.1227, 0.4408, 0.9186], ["O", 0.5888, 0.0441, 0.8388], ["O", 0.0108, 0.9509, 0.4541], ["Ga", 0.4142, 0.5989, 0.5514]]}, "structure_after_r2scan": {"lattice_angstrom": [[10.88, 0.0, 0.0], [0.0, 10.88, 0.0], [0.0, 0.0, 33.393]], "sites_fractional": [["Si", 0.0291, 0.0093, 0.4101], ["Si", 0.2311, 0.2348, 0.4129], ["Si", 0.022, 0.508, 0.4098], ["Si", 0.2338, 0.7161, 0.4096], ["Si", 0.5146, 0.0118, 0.4061], ["Si", 0.7184, 0.2334, 0.4071], ["Si", 0.5117, 0.5186, 0.4001], ["Si", 0.719, 0.7302, 0.4091], ["Si", 0.1267, 0.3714, 0.3679], ["Si", 0.3713, 0.1271, 0.3692], ["Si", 0.1276, 0.8663, 0.3684], ["Si", 0.3688, 0.6249, 0.3631], ["Si", 0.6243, 0.3735, 0.3643], ["Si", 0.8767, 0.1229, 0.372], ["Si", 0.6226, 0.8708, 0.3657], ["Si", 0.8746, 0.6231, 0.3723], ["Si", 0.9979, 0.2474, 0.3275], ["Si", 0.2498, 0.9975, 0.3271], ["Si", 0.9962, 0.7472, 0.3276], ["Si", 0.2471, 0.4946, 0.3249], ["Si", 0.4958, 0.2482, 0.3257], ["Si", 0.7525, 0.0002, 0.3273], ["Si", 0.497, 0.7507, 0.3244], ["Si", 0.754, 0.5014, 0.3267], ["Si", 0.125, 0.125, 0.2851], ["Si", 0.375, 0.375, 0.2851], ["Si", 0.125, 0.625, 0.2851], ["Si", 0.375, 0.875, 0.2851], ["Si", 0.625, 0.125, 0.2851], ["Si", 0.875, 0.375, 0.2851], ["Si", 0.625, 0.625, 0.2851], ["Si", 0.875, 0.875, 0.2851], ["Si", 0.0, 0.0, 0.2444], ["Si", 0.25, 0.25, 0.2444], ["Si", 0.0, 0.5, 0.2444], ["Si", 0.25, 0.75, 0.2444], ["Si", 0.5, 0.0, 0.2444], ["Si", 0.75, 0.25, 0.2444], ["Si", 0.5, 0.5, 0.2444], ["Si", 0.75, 0.75, 0.2444], ["Si", 0.125, 0.375, 0.2036], ["Si", 0.375, 0.125, 0.2036], ["Si", 0.125, 0.875, 0.2036], ["Si", 0.375, 0.625, 0.2036], ["Si", 0.625, 0.375, 0.2036], ["Si", 0.875, 0.125, 0.2036], ["Si", 0.625, 0.875, 0.2036], ["Si", 0.875, 0.625, 0.2036], ["Si", 0.0, 0.25, 0.1629], ["Si", 0.25, 0.0, 0.1629], ["Si", 0.0, 0.75, 0.1629], ["Si", 0.25, 0.5, 0.1629], ["Si", 0.5, 0.25, 0.1629], ["Si", 0.75, 0.0, 0.1629], ["Si", 0.5, 0.75, 0.1629], ["Si", 0.75, 0.5, 0.1629], ["Si", 0.125, 0.125, 0.1222], ["Si", 0.375, 0.375, 0.1222], ["Si", 0.125, 0.625, 0.1222], ["Si", 0.375, 0.875, 0.1222], ["Si", 0.625, 0.125, 0.1222], ["Si", 0.875, 0.375, 0.1222], ["Si", 0.625, 0.625, 0.1222], ["Si", 0.875, 0.875, 0.1222], ["Si", 0.0004, 0.9997, 0.0797], ["Si", 0.2531, 0.2473, 0.0806], ["Si", 0.0001, 0.5039, 0.0821], ["Si", 0.2443, 0.7523, 0.0814], ["Si", 0.4991, 0.0044, 0.0796], ["Si", 0.7553, 0.2441, 0.0803], ["Si", 0.5051, 0.4993, 0.0826], ["Si", 0.7463, 0.7509, 0.0799], ["Si", 0.1341, 0.3856, 0.0438], ["Si", 0.3785, 0.1298, 0.0353], ["Si", 0.1199, 0.8733, 0.0371], ["Si", 0.3784, 0.6282, 0.0452], ["Si", 0.6315, 0.3745, 0.0418], ["Si", 0.883, 0.1246, 0.0357], ["Si", 0.623, 0.8802, 0.0381], ["Si", 0.8752, 0.6247, 0.0395], ["Si", 0.0065, 0.2783, 0.0014], ["Si", 0.2702, 0.9768, 0.9983], ["Si", 0.9676, 0.7687, 0.9962], ["Si", 0.2761, 0.4945, 0.003], ["Si", 0.4905, 0.2847, 0.9972], ["Si", 0.7628, 0.9833, 0.9946], ["Si", 0.4738, 0.7663, 0.0022], ["Si", 0.778, 0.4723, 0.9998], ["O", 0.3684, 0.8656, 0.9881], ["Ga", 0.1262, 0.0162, 0.8256], ["O", 0.9316, 0.4839, 0.7111], ["Ga", 0.4675, 0.4312, 0.8012], ["Ca", 0.3719, 0.0116, 0.8755], ["O", 0.0184, 0.3506, 0.6284], ["O", 0.1192, 0.6203, 0.8779], ["Ca", 0.6073, 0.1198, 0.4863], ["O", 0.7458, 0.1619, 0.8781], ["O", 0.4631, 0.7733, 0.5375], ["O", 0.3224, 0.4737, 0.8776], ["O", 0.9773, 0.3963, 0.8666], ["Ca", 0.664, 0.3982, 0.5467], ["O", 0.2962, 0.0399, 0.813], ["O", 0.5347, 0.4945, 0.5941], ["Ca", 0.5404, 0.4507, 0.7191], ["Ca", 0.2969, 0.2352, 0.6818], ["Ga", 0.9932, 0.2997, 0.5742], ["Ga", 0.2165, 0.3899, 0.759], ["O", 0.8158, 0.9251, 0.8768], ["O", 0.1334, 0.6079, 0.4253], ["Ca", 0.7784, 0.118, 0.5688], ["Ca", 0.6522, 0.8625, 0.6032], ["O", 0.5613, 0.561, 0.5125], ["O", 0.7317, 0.7914, 0.4533], ["O", 0.0199, 0.8526, 0.8256], ["Ga", 0.8998, 0.0805, 0.8765], ["O", 0.7356, 0.2875, 0.4515], ["Ga", 0.3428, 0.9827, 0.7646], ["Ca", 0.4765, 0.8577, 0.6965], ["Ga", 0.3431, 0.7546, 0.6212], ["Ca", 0.1873, 0.0616, 0.5951], ["O", 0.099, 0.985, 0.7677], ["Ga", 0.9625, 0.3235, 0.7255], ["O", 0.6609, 0.48, 0.6627], ["O", 0.297, 0.0271, 0.5291], ["O", 0.4478, 0.5991, 0.8129], ["Ga", 0.8617, 0.8127, 0.8375], ["O", 0.9893, 0.1302, 0.8315], ["O", 0.4729, 0.9699, 0.4515], ["O", 0.4873, 0.8717, 0.7707], ["Ca", 0.5132, 0.4889, 0.9331], ["Ga", 0.6067, 0.6048, 0.6295], ["Ga", 0.1319, 0.1253, 0.9233], ["Ca", 0.7655, 0.2385, 0.9417], ["Ga", 0.1183, 0.8059, 0.7802], ["Ca", 0.1711, 0.4545, 0.4845], ["O", 0.7563, 0.6721, 0.6159], ["O", 0.3576, 0.0373, 0.7128], ["O", 0.1576, 0.9915, 0.8796], ["O", 0.5145, 0.6943, 0.9611], ["Ca", 0.9067, 0.2562, 0.4827], ["O", 0.0945, 0.2608, 0.9624], ["Ca", 0.6711, 0.1292, 0.6986], ["Ca", 0.321, 0.246, 0.5346], ["O", 0.1254, 0.3328, 0.5431], ["Ca", 0.2103, 0.4566, 0.6059], ["O", 0.2599, 0.2788, 0.4586], ["O", 0.6441, 0.254, 0.5995], ["O", 0.7299, 0.808, 0.803], ["O", 0.2638, 0.7479, 0.6696], ["O", 0.5601, 0.278, 0.9541], ["O", 0.1301, 0.2927, 0.724], ["O", 0.5657, 0.0101, 0.5614], ["Ga", 0.2826, 0.6272, 0.8561], ["Ca", 0.9121, 0.0718, 0.7664], ["Ga", 0.2976, 0.3193, 0.8539], ["O", 0.1306, 0.0886, 0.6609], ["O", 0.1868, 0.5477, 0.7377], ["O", 0.9955, 0.5158, 0.7955], ["O", 0.8473, 0.8543, 0.5635], ["O", 0.4373, 0.642, 0.7256], ["Ga", 0.471, 0.4328, 0.4889], ["O", 0.6044, 0.6442, 0.8887], ["Ca", 0.7872, 0.6847, 0.9261], ["O", 0.699, 0.0664, 0.765], ["O", 0.8523, 0.3197, 0.5461], ["Ga", 0.3785, 0.7107, 0.7745], ["Ga", 0.0066, 0.3169, 0.8191], ["O", 0.6205, 0.1179, 0.4161], ["Ca", 0.1463, 0.8035, 0.914], ["O", 0.8858, 0.3669, 0.9863], ["O", 0.9935, 0.7171, 0.9516], ["O", 0.9092, 0.2763, 0.7755], ["Ga", 0.5682, 0.3605, 0.633], ["Ga", 0.4163, 0.9297, 0.5524], ["Ca", 0.8592, 0.8974, 0.4937], ["O", 0.2377, 0.2305, 0.8949], ["O", 0.8538, 0.6552, 0.8593], ["O", 0.7991, 0.0845, 0.5051], ["O", 0.3381, 0.4746, 0.5232], ["O", 0.3878, 0.3964, 0.9881], ["O", 0.1372, 0.1147, 0.4211], ["Ca", 0.6464, 0.219, 0.8176], ["Ga", 0.8964, 0.7178, 0.5869], ["O", 0.3825, 0.3783, 0.7557], ["Ga", 0.6642, 0.0061, 0.8916], ["O", 0.9738, 0.1355, 0.5957], ["O", 0.5113, 0.7385, 0.6376], ["O", 0.3187, 0.4616, 0.6653], ["O", 0.2204, 0.0119, 0.9539], ["Ca", 0.1629, 0.9218, 0.7001], ["O", 0.0169, 0.7497, 0.7398], ["O", 0.7158, 0.04, 0.9523], ["O", 0.8511, 0.8631, 0.9851], ["O", 0.7229, 0.5082, 0.956], ["O", 0.1799, 0.3331, 0.8111], ["O", 0.9901, 0.4337, 0.4507], ["O", 0.0029, 0.6065, 0.6008], ["O", 0.2351, 0.7015, 0.8079], ["O", 0.5191, 0.2641, 0.6753], ["O", 0.4329, 0.4695, 0.4382], ["O", 0.3457, 0.9182, 0.6052], ["Ca", 0.5154, 0.7493, 0.4713], ["O", 0.3017, 0.7687, 0.4493], ["O", 0.965, 0.1006, 0.9244], ["O", 0.6284, 0.4258, 0.7852], ["Ga", 0.0185, 0.5847, 0.7456], ["O", 0.8887, 0.2, 0.6926], ["O", 0.2709, 0.8294, 0.749], ["O", 0.5193, 0.2885, 0.5115], ["O", 0.5325, 0.9213, 0.9106], ["Ca", 0.2542, 0.9671, 0.4655], ["Ga", 0.9921, 0.5601, 0.8486], ["Ga", 0.2948, 0.5966, 0.6962], ["O", 0.6073, 0.6258, 0.4181], ["O", 0.3415, 0.759, 0.8871], ["Ca", 0.4919, 0.109, 0.6186], ["Ca", 0.8826, 0.5053, 0.647], ["Ga", 0.4969, 0.7585, 0.9086], ["Ga", 0.6254, 0.9402, 0.7953], ["Ga", 0.0006, 0.1873, 0.6497], ["O", 0.3166, 0.2193, 0.6049], ["O", 0.2264, 0.5545, 0.9627], ["O", 0.3077, 0.6328, 0.5868], ["O", 0.4554, 0.2984, 0.8356], ["Ca", 0.663, 0.6136, 0.8247], ["O", 0.6148, 0.9822, 0.6577], ["Ca", 0.1401, 0.4318, 0.9188], ["O", 0.576, 0.026, 0.8402], ["O", 0.0164, 0.9486, 0.4543], ["Ga", 0.4312, 0.6007, 0.5499]]}, "definitions": "The barrier for holes is the channel's valence edge less the insulator's, and that for electrons is the insulator's conduction edge less the channel's. By our own rule, the glass's valence edge passes over one filled level for every 20 anions, which in oxides usually puts it 0.2 to 0.7 eV under the highest, and with nitrogen can put it further. Its conduction edge passes over up to as many empty levels that are spread over fewer than ten atoms.", "run_times": ["r²SCAN and HSE06 on the channel's crystal in our DFT code (8 atoms): 26 s on 16 vCPUs (Intel Xeon).", "melt, quench and vibrations of the glass with PET-MAD, 6 runs (117 atoms): 2,626 to 3,286 s each on 4 vCPUs (AMD EPYC).", "r²SCAN relaxation of the glass in our DFT code, 6 runs (117 atoms): 103 to 549 s each on 16 vCPUs (AMD EPYC, Intel Xeon).", "levels of the glass in our DFT code, once with HSE06 and twice with dielectric-dependent PBE0, 6 runs (117 atoms): 407 to 944 s each on 16 vCPUs (AMD EPYC, Intel Xeon).", "melt and quench of the insulator on the channel with PET-MAD, 10 runs (230 atoms): 613 to 1,290 s each on 16 vCPUs (AMD EPYC, Intel Xeon).", "r²SCAN relaxation of the stack in our DFT code, 10 runs (230 atoms): 134 to 285 s each on 16 vCPUs (AMD EPYC, Intel Xeon)."]}